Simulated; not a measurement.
{"formula": "Tl3NpSn2Te6", "space_group": "C2/m", "property": "orbital make-up of the electronic states", "method": {"name": "r²SCAN+rVV10, with Löwdin's projections of the states", "program": "our DFT code", "known_error": "In our tests on 61 crystals, our DFT code and VASP agreed within 0.05 eV on a centre and 1 point on a share nine times in ten, but another choice of orbitals often changes a share by 10 to 60% of itself, and typically moves a centre by 0.1 eV, or by 0.3 for an early metal's d and 0.7 for a metal's p."}, "notes": ["Our DFT code projects the states on free atoms' orbitals, made orthogonal by Löwdin's method, and our own script averages over energy, so counts and shares are approximate.", "A shell's centre is the mean energy of the middle 80% of its filled states, over all its element's atoms, and its marks are the means around their 10% and 90% points. Its count includes its share of the bonds, so a formally empty shell has one too.", "In reality the 5f states of Np are much changed by spin–orbit coupling and by correlation, which are left out, so their figures are only a rough guide.", "Densities of states are of both spins, and are converged to about 5%, except beside narrow peaks and in dips. Those at the Fermi level are averaged over about 0.1 eV, so beside a steep edge they take in its tail.", "The rest of the states lies in shells that aren't named, such as most elements' outer s, or in no orbital, as between the atoms. Most metals' empty p shells aren't projected on, so their neighbours' counts and shares take in part of that weight.", "The d shell of Np is wide enough to take in part of the neighbours' states, so its weight in the filled states and at the Fermi level can be too high.", "These states are calculated without spin–orbit coupling, which would split Sn 5p, Te 5p and Tl 6p.", "The remaining notes are on the crystal's structure and ground state.", "A partly filled 5f shell has several states in r²SCAN, and a calculation can end in one that is up to 0.1 eV per atom above the lowest, with another gap and another ranking of the magnetic orders. In our tests, r²SCAN's volumes for metals with moments on uranium, plutonium or americium ran from 6% too small to 15% too large.", "The ground state's moments on neptunium are the spins alone, without the orbital moments that spin–orbit coupling brings. The real moments on neptunium, and their order, may be quite different, and in many such metals they vanish.", "r²SCAN+rVV10 can give a metal moments that are too large, or that the real one lacks, and can choose the wrong order."], "caution": "The crystal's structure or ground state is in some doubt; see the notes after the results.", "structure": {"cell": {"a": 7.766, "b": 13.428, "c": 8.241, "beta": 107.93}, "sites": [["Tl", "2a", 0, 0, 0], ["Tl", "4g", 0, 0.3306, 0], ["Np", "2d", 0, 0.5, 0.5], ["Sn", "4h", 0, 0.1661, 0.5], ["Te", "4i", 0.2469, 0, 0.7199], ["Te", "8j", 0.235, 0.3368, 0.7167]], "relaxed_in": "r²SCAN+rVV10", "starting_structure": "a calculated one from the Alexandria database"}, "values": {"filled_shells": {"Tl 6s": {"electrons_per_atom": 1.9, "centre_eV": -4.79, "lower_mark_eV": -6.2, "upper_mark_eV": -0.9}, "Tl 6p": {"electrons_per_atom": 1.1, "centre_eV": null, "lower_mark_eV": null, "upper_mark_eV": -0.8}, "Np 6d": {"electrons_per_atom": 2.4, "centre_eV": null, "lower_mark_eV": null, "upper_mark_eV": -0.3}, "Np 5f": {"electrons_per_atom": 4.0, "centre_eV": -1.16, "lower_mark_eV": -1.9, "upper_mark_eV": -0.4}, "Sn 5s": {"electrons_per_atom": 1.8, "centre_eV": -5.79, "lower_mark_eV": -9.2, "upper_mark_eV": -0.3}, "Sn 5p": {"electrons_per_atom": 2.0, "centre_eV": null, "lower_mark_eV": null, "upper_mark_eV": -1.5}, "Te 5s": {"electrons_per_atom": 1.7, "centre_eV": -10.75, "lower_mark_eV": -11.6, "upper_mark_eV": -7.9}, "Te 5p": {"electrons_per_atom": 4.3, "centre_eV": -2.09, "lower_mark_eV": -4.8, "upper_mark_eV": -0.6}}, "states_at_the_fermi_level_per_eV_per_atom": 0.59, "mean_states_per_eV_per_atom_in_ranges_from_the_fermi_level": {"−1.5 to 0 eV": 0.89, "−0.3 to 0 eV": 0.75, "0 to 0.3 eV": 0.27, "0 to 1.5 eV": 0.28}, "shares_at_the_fermi_level_percent": {"Te 5p": 47, "Sn 5s": 16, "Np 5f": 14, "Np 6d": 9, "Tl 6s": 6, "Tl 6p": 4, "Sn 5p": 1, "Te 5s": 1, "the rest": 2}, "states_at_the_fermi_level_per_eV_per_atom_of_its_element": {"Tl 6s": 0.14, "Tl 6p": 0.1, "Np 6d": 0.6, "Np 5f": 0.98, "Sn 5s": 0.58, "Sn 5p": 0.042, "Te 5s": 0.009, "Te 5p": 0.56}}, "ground_state": {"method": "r²SCAN+rVV10", "program": "our DFT code", "energy_above_hull_meV_per_atom": 34, "magnetic_order": "antiferromagnetic", "kind_of_order_is_decided_in_this_method": false}, "notes_on_the_results": {"notes": ["Part of Tl 6p lies far down, among the s bands, which pull its lower mark down to −10.9 eV, and can pull its centre too, which comes out at −3.68 eV, so neither is given as a value.", "Part of Np 6d lies far down, among the s bands, which pull its lower mark down to −10.6 eV, and can pull its centre too, which comes out at −3.11 eV, so neither is given as a value.", "Part of Sn 5p lies far down, among the s bands, which pull its lower mark down to −10.4 eV, and can pull its centre too, which comes out at −3.56 eV, so neither is given as a value.", "Energies are from the Fermi level, and states are counted down to −12 eV, or −17 for Tl 6s, Tl 6p, Np 6d, Sn 5s, Sn 5p, Te 5s and Te 5p. A shell may have gaps between its marks, so its centre is a mean and needn't be a level. Weight in a distant band can pull a mark far out, and the centre too.", "Within 1.5 eV of the Fermi level the density of states, per eV and atom and averaged over about 0.1 eV, is highest (1.33) at −1.15 eV. It stays above half of that from −2.93 to −0.83 eV, which reaches beyond those 1.5 eV. Unaveraged, it is under 0.002, as in a gap or a very light band, from about +1.13 to +1.53 eV.", "The remaining notes are on the crystal's structure and ground state.", "The magnetic order is undecided, since the orders that were compared may have ended in different structures or states.", "The ground state's Fermi level lies about 0.3 eV below a gap of about 0.3 eV, with 2 holes between them for every 24 atoms. DFT can miss strong correlation in the 5f bands of neptunium, so the real states at the Fermi level may be quite different."]}, "run_times": {"this_property": ["Our DFT code, r²SCAN+rVV10 single point with density of states (24 atoms, 80 k-points, 441-point k-mesh for the density of states, spin-polarised): 16 min on 16 vCPUs (Intel Xeon)."]}}